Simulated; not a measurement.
{"formula": "Cs2NaTi3F12", "space_group": "R-3m", "property": "magnetic ground state among collinear orders", "method": {"name": "r²SCAN+U (U = 1.4 eV on Ti)", "program": "dft", "known_error": "On oxides and halides with a U in our tests, it told rightly whether a magnet has a net moment or is an antiferromagnet in 158 of 184, missed measured ordered moments by 0.3 μB on average, and gave an order to 10 of 11 that really have none. Its competing phases and elements may have used any of our builds. Put on one zero, their energies agreed within 0.13 meV per atom in nine of ten, but about one magnetic run in fifty ended in another state."}, "notes": ["The moments are spins alone, and a site's is that within a sphere whose radius is about 0.4 of its atom's shortest bond.", "In our tests on five chlorides and bromides, the gap in r²SCAN with a U was up to 1.5 eV too narrow. We have tested no fluoride, whose gap may be several eV too narrow.", "A U can give moments to a compound with one d electron that really has none, as it does the metal SrVO₃, and VO₂, whose ions really pair."], "caution": "Some of these results are doubtful; see the notes after them.", "values": {"magnetic_order": "ferromagnetic", "kind_of_order_is_decided_in_this_method": false, "net_moment_μB_per_formula_unit": 3.0, "magnetisation_T": 0.11, "site_moments_μB": {"Ti": 0.7}, "list_of_orders": [{"order": "spins opposed in none of the Ti–Ti pairs at 3.81 Å, all at 6.46 Å and none at 6.60 Å", "energy_meV_per_magnetic_atom": 0.0}, {"order": "parallel spins", "energy_meV_per_magnetic_atom": 0}, {"order": "spins opposed in 1/3 of the Ti–Ti pairs at 3.81 Å, 1/3 at 6.46 Å and 2/3 at 6.60 Å", "energy_meV_per_magnetic_atom": 0.8}, {"order": "spins opposed in 2/3 of the Ti–Ti pairs at 3.81 Å, 2/3 at 6.46 Å and 1/3 at 6.60 Å", "energy_meV_per_magnetic_atom": 1.6}]}, "structure": {"cell": {"a": 7.615, "c": 18.236}, "sites": [["Cs", "6c", 0, 0, 0.3799], ["Na", "3a", 0, 0, 0], ["Ti", "9d", 0.5, 0, 0.5], ["F", "18h", 0.1317, 0.8683, 0.178], ["F", "18h", 0.1493, 0.8507, 0.9364]], "relaxed_in": "r²SCAN+U (U = 1.4 eV on Ti)", "starting_structure": "a calculated one from the Alexandria database"}, "ground_state": {"method": "r²SCAN+U", "program": "dft", "energy_above_hull_meV_per_atom": 0}, "notes_on_the_results": {"notes": ["By their coarse meshes of k-points, the list's energies can be several meV off.", "The magnetic order is undecided, since the lowest states are too close to rank with confidence. One of them has opposed spins and no net moment, and the values are for another. The pairs that F bridges at over 140° are Ti–F–Ti at 3.81 Å (141°).", "This is the lowest state found from eight collinear starts. The list's distances and energies, per Ti, are from rougher runs with fewer k-points, on the structure relaxed from parallel spins. With the full k-points, and relaxed only where that promised a gain, the best other state lies within 0.1 meV per Ti of it. In the rougher runs, an opposed order at +1.6 meV per Ti has a gap in r²SCAN+U that is 0.26 eV wider than parallel spins'. The list leaves out further states, from +1.6 up.", "The electrons with a U may settle in several states, and this is the lowest that a search found in this cell."]}}